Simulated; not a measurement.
{"series": "Ions by the loss of X from MoHX2, in the gas", "what_changes": "the ligand X", "about": "These values are gathered from the members' own records, and the series may have further members that aren't given here. A pair of members is compared in the methods that have both. The methods disagree on it if two put it in opposite orders, each by more than any stated margin, and it's otherwise too close to tell if one is within that margin. Signs are counted likewise. A percentage is null where the mean size is within the margin. Agreement between methods doesn't show that they're right.", "quantities": [{"quantity": "the threshold at 0 K of dissociative attachment, with the electron on what is lost, in eV", "methods_and_checks": ["A threshold is the least energy that an electron has to bring for the parts at rest, with no barrier or resonance calculated, and a negative one means that the step gives out energy. Single points in PySCF, in a triple-zeta basis with diffuse functions (quadruple zeta for CCSD(T)), on ωB97X-D3(BJ) structures, with a shared spin–orbit shift and, unless the value is vertical, zero-point energy. A member may never have been made. Each ion has the lowest form that any start reached. Other isomers weren't searched for, and may lie lower. Thresholds of attachment aren't checked against measurements."], "members": [{"member": "e⁻ + MoCp2H → MoCpH + Cp⁻ (X = Cp)", "note": "The quintet of MoCpH lies too close to its triplet to be sure of its spin.", "ωB97M-V": 3.15, "PBE0-D3(BJ)": 3.16, "r²SCAN-D4": 3.13, "B2GP-PLYP-D3(BJ)": 3.4}, {"member": "e⁻ + Mo(EtCp)2H → Mo(EtCp)H + EtCp⁻ (X = EtCp, ethylcyclopentadienyl)", "note": "The quintet of Mo(EtCp)H lies too close to its triplet to be sure of its spin.", "ωB97M-V": 3.33, "PBE0-D3(BJ)": 3.3, "r²SCAN-D4": 3.23, "B2GP-PLYP-D3(BJ)": 3.56}, {"member": "e⁻ + Mo(iPrCp)2H → Mo(iPrCp)H + iPrCp⁻ (X = iPrCp, isopropylcyclopentadienyl)", "note": "The quintet of Mo(iPrCp)H lies too close to its triplet to be sure of its spin.", "ωB97M-V": 3.3, "PBE0-D3(BJ)": 3.28, "r²SCAN-D4": 3.18, "B2GP-PLYP-D3(BJ)": 3.53}, {"member": "e⁻ + MoHF2 → MoHF + F⁻ (X = F)", "ωB97M-V": 2.04, "PBE0-D3(BJ)": 2.01, "r²SCAN-D4": 2.08, "B2GP-PLYP-D3(BJ)": 2.01, "CCSD(T)": 2.02}, {"member": "e⁻ + MoHCl2 → MoHCl + Cl⁻ (X = Cl)", "ωB97M-V": 0.35, "PBE0-D3(BJ)": 0.4, "r²SCAN-D4": 0.44, "B2GP-PLYP-D3(BJ)": 0.46, "CCSD(T)": 0.4}], "agreement": {"margin": 0.05, "all methods": {"on_each_member's_sign": {"agree": 5, "disagree": 0}, "on_each_pair's_order": {"agree": 8, "disagree": 0, "too_close_to_tell": 2}}, "PBE0-D3(BJ) against ωB97M-V": {"on_each_member's_sign": {"agree": 5, "disagree": 0}, "on_each_pair's_order": {"agree": 9, "disagree": 0, "too_close_to_tell": 1}, "mean_difference": -0.004, "mean_absolute_difference_as_percent_of_the_mean_size": 1.2, "mean_absolute_difference_in_changes_between_members_as_percent_of_their_mean_size": 2.8}, "r²SCAN-D4 against ωB97M-V": {"on_each_member's_sign": {"agree": 5, "disagree": 0}, "on_each_pair's_order": {"agree": 8, "disagree": 0, "too_close_to_tell": 2}, "mean_difference": -0.022, "mean_absolute_difference_as_percent_of_the_mean_size": 3.0, "mean_absolute_difference_in_changes_between_members_as_percent_of_their_mean_size": 7.8}, "B2GP-PLYP-D3(BJ) against ωB97M-V": {"on_each_member's_sign": {"agree": 5, "disagree": 0}, "on_each_pair's_order": {"agree": 9, "disagree": 0, "too_close_to_tell": 1}, "mean_difference": 0.158, "mean_absolute_difference_as_percent_of_the_mean_size": 7.0, "mean_absolute_difference_in_changes_between_members_as_percent_of_their_mean_size": 9.4}, "CCSD(T) against ωB97M-V": {"on_each_member's_sign": {"agree": 2, "disagree": 0}, "on_each_pair's_order": {"agree": 1, "disagree": 0}, "mean_difference": 0.015, "mean_absolute_difference_as_percent_of_the_mean_size": 2.9, "mean_absolute_difference_in_changes_between_members_as_percent_of_their_mean_size": 4.1}}}, {"quantity": "the threshold at 0 K of dissociative ionisation, in eV", "methods_and_checks": ["A threshold is the least energy that an electron has to bring for the parts at rest, with no barrier or resonance calculated, and a negative one means that the step gives out energy. Single points in PySCF, in a triple-zeta basis with diffuse functions (quadruple zeta for CCSD(T)), on ωB97X-D3(BJ) structures, with a shared spin–orbit shift and, unless the value is vertical, zero-point energy. A member may never have been made. Each ion has the lowest form that any start reached. Other isomers weren't searched for, and may lie lower. The check that follows covers only the members that are marked as within it. On 16 measured thresholds of dissociative ionisation (of halomethanes, three hydrides and three carbonyls), ωB97M-V is off by a mean of 0.25 eV (2.1%), which passes the limit of 3% that was set beforehand, as do its trends."], "members": [{"member": "e⁻ + MoCp2H → MoCpH⁺ + Cp + 2 e⁻ (X = Cp)", "ωB97M-V": 11.26, "PBE0-D3(BJ)": 11.16, "r²SCAN-D4": 11.08, "B2GP-PLYP-D3(BJ)": 11.59}, {"member": "e⁻ + Mo(iPrCp)2H → Mo(iPrCp)H⁺ + iPrCp + 2 e⁻ (X = iPrCp, isopropylcyclopentadienyl)", "note": "The doublet of Mo(iPrCp)H⁺ lies too close to its quartet to be sure of its spin.", "ωB97M-V": 11.08, "PBE0-D3(BJ)": 10.93, "r²SCAN-D4": 10.81, "B2GP-PLYP-D3(BJ)": 11.4}, {"member": "e⁻ + MoHF2 → MoHF⁺ + F + 2 e⁻ (X = F)", "ωB97M-V": 13.82, "PBE0-D3(BJ)": 13.81, "r²SCAN-D4": 14.07, "B2GP-PLYP-D3(BJ)": 13.88, "CCSD(T)": 13.96}, {"member": "e⁻ + MoHCl2 → MoHCl⁺ (rearranged) + Cl + 2 e⁻ (X = Cl)", "note": "MoHCl⁺ has 1 stretched or broken Mo–H bond (3.12 Å) and 1 new Cl–H contact at a bonding distance (1.29 Å). So this value isn't comparable with an intact ion's.", "ωB97M-V": 11.99, "PBE0-D3(BJ)": 12.02, "r²SCAN-D4": 12.35, "B2GP-PLYP-D3(BJ)": 12.05, "CCSD(T)": 12.01}], "agreement": {"margin": 0.05, "all methods": {"on_each_member's_sign": {"agree": 4, "disagree": 0}, "on_each_pair's_order": {"agree": 6, "disagree": 0}}, "PBE0-D3(BJ) against ωB97M-V": {"on_each_member's_sign": {"agree": 4, "disagree": 0}, "on_each_pair's_order": {"agree": 6, "disagree": 0}, "mean_difference": -0.0575, "mean_absolute_difference_as_percent_of_the_mean_size": 0.6, "mean_absolute_difference_in_changes_between_members_as_percent_of_their_mean_size": 7.0}, "r²SCAN-D4 against ωB97M-V": {"on_each_member's_sign": {"agree": 4, "disagree": 0}, "on_each_pair's_order": {"agree": 6, "disagree": 0}, "mean_difference": 0.04, "mean_absolute_difference_as_percent_of_the_mean_size": 2.2, "mean_absolute_difference_in_changes_between_members_as_percent_of_their_mean_size": 25.9}, "B2GP-PLYP-D3(BJ) against ωB97M-V": {"on_each_member's_sign": {"agree": 4, "disagree": 0}, "on_each_pair's_order": {"agree": 6, "disagree": 0}, "mean_difference": 0.193, "mean_absolute_difference_as_percent_of_the_mean_size": 1.6, "mean_absolute_difference_in_changes_between_members_as_percent_of_their_mean_size": 12.0}, "CCSD(T) against ωB97M-V": {"on_each_member's_sign": {"agree": 2, "disagree": 0}, "on_each_pair's_order": {"agree": 1, "disagree": 0}, "mean_difference": 0.08, "mean_absolute_difference_as_percent_of_the_mean_size": 0.6, "mean_absolute_difference_in_changes_between_members_as_percent_of_their_mean_size": 6.6}}}, {"quantity": "the threshold at 0 K of dissociative attachment, with the electron on what remains, in eV", "methods_and_checks": ["A threshold is the least energy that an electron has to bring for the parts at rest, with no barrier or resonance calculated, and a negative one means that the step gives out energy. Single points in PySCF, in a triple-zeta basis with diffuse functions (quadruple zeta for CCSD(T)), on ωB97X-D3(BJ) structures, with a shared spin–orbit shift and, unless the value is vertical, zero-point energy. A member may never have been made. Each ion has the lowest form that any start reached. Other isomers weren't searched for, and may lie lower. Thresholds of attachment aren't checked against measurements."], "members": [{"member": "e⁻ + MoCp2H → MoCpH⁻ + Cp (X = Cp)", "ωB97M-V": 4.09, "PBE0-D3(BJ)": 4.02, "r²SCAN-D4": 3.81, "B2GP-PLYP-D3(BJ)": 4.51}, {"member": "e⁻ + Mo(iPrCp)2H → Mo(iPrCp)H⁻ + iPrCp (X = iPrCp, isopropylcyclopentadienyl)", "note": "The methods disagree on the spin of Mo(iPrCp)H⁻: the doublet is lower in B2GP-PLYP-D3(BJ), by up to 0.04 eV. The relaxed Mo(iPrCp)H⁻ is taken as the sextet in every method.", "ωB97M-V": 4.19, "PBE0-D3(BJ)": 4.09, "r²SCAN-D4": 3.83, "B2GP-PLYP-D3(BJ)": 4.61}, {"member": "e⁻ + MoHF2 → MoHF⁻ + F (X = F)", "ωB97M-V": 4.16, "PBE0-D3(BJ)": 3.97, "r²SCAN-D4": 4.14, "B2GP-PLYP-D3(BJ)": 4.14, "CCSD(T)": 4.03}, {"member": "e⁻ + MoHCl2 → MoHCl⁻ + Cl (X = Cl)", "ωB97M-V": 2.19, "PBE0-D3(BJ)": 2.14, "r²SCAN-D4": 2.26, "B2GP-PLYP-D3(BJ)": 2.23, "CCSD(T)": 2.06}], "agreement": {"margin": 0.05, "all methods": {"on_each_member's_sign": {"agree": 4, "disagree": 0}, "on_each_pair's_order": {"agree": 3, "disagree": 2, "too_close_to_tell": 1}}, "PBE0-D3(BJ) against ωB97M-V": {"on_each_member's_sign": {"agree": 4, "disagree": 0}, "on_each_pair's_order": {"agree": 4, "disagree": 0, "too_close_to_tell": 2}, "mean_difference": -0.103, "mean_absolute_difference_as_percent_of_the_mean_size": 2.8, "mean_absolute_difference_in_changes_between_members_as_percent_of_their_mean_size": 7.4}, "r²SCAN-D4 against ωB97M-V": {"on_each_member's_sign": {"agree": 4, "disagree": 0}, "on_each_pair's_order": {"agree": 4, "disagree": 0, "too_close_to_tell": 2}, "mean_difference": -0.148, "mean_absolute_difference_as_percent_of_the_mean_size": 5.0, "mean_absolute_difference_in_changes_between_members_as_percent_of_their_mean_size": 25.5}, "B2GP-PLYP-D3(BJ) against ωB97M-V": {"on_each_member's_sign": {"agree": 4, "disagree": 0}, "on_each_pair's_order": {"agree": 4, "disagree": 1, "too_close_to_tell": 1}, "mean_difference": 0.215, "mean_absolute_difference_as_percent_of_the_mean_size": 6.2, "mean_absolute_difference_in_changes_between_members_as_percent_of_their_mean_size": 28.0}, "CCSD(T) against ωB97M-V": {"on_each_member's_sign": {"agree": 2, "disagree": 0}, "on_each_pair's_order": {"agree": 1, "disagree": 0}, "mean_difference": -0.13, "mean_absolute_difference_as_percent_of_the_mean_size": 4.1, "mean_absolute_difference_in_changes_between_members_as_percent_of_their_mean_size": 0.0}}}]}